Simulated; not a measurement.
{"film": "amorphous In–Ga–Zn oxide (In:Ga:Zn = 2:1:3)", "defect": "one added H", "series": "Added H atoms in amorphous In–Ga–Zn oxide (In:Ga:Zn = 2:1:3), from site to site", "method": "Plane-wave PAW DFT in our DFT code, at the one k-point (¼, ¼, ¼) and at the film's own fixed lattice. r²SCAN found the structures, with the middle of a smooth cutoff at 330 eV in the searches and then at 540 eV. HSE06, DD-PBE0 and HISS are single points at those structures, at 510 eV. DD-PBE0 has 1/ε∞ = 0.26 of exact exchange, by the film's calculated ε∞, and HISS is a double range-separated hybrid. An even number of electrons was relaxed without spin, and then tested for a lower magnetic state in r²SCAN, but in the hybrids only at saddles with a narrow gap. \"HSE06, relaxed\" is no single point, but has each structure converged again in HSE06. At each charge DFT relaxed starting structures about the site, and for a full shell that stayed there a learned potential proposed more. The lowest form at the site was taken, which needn't be the lowest in the cell. Where hops were searched, it then settled, step by step, into any lower minimum that it reaches with its electrons kept, either over less than 0.2 eV or, if that minimum is no hop away, by a way no higher than its lowest hop. Values are for the settled form unless they say otherwise. H was searched throughout one sphere, of radius 3.5 Å about an O, so its forms lie at different places. At +1 it's a hydroxyl. At −1 it was searched as H⁻ on metal, and separately as a hydroxyl beside two electrons that metals trap within 4.2 Å of the H, and a level takes the lower of those in each method unless it says otherwise. That second search mostly began by drawing two metals together as the O between them made way. It had no learned potential, hops or settling, so how fast its form arises is unknown, and charge 0 wasn't started from it. A hop moves an O or H by over 1.5 Å to another site, or changes what an H is bonded to. It keeps any trapped electrons at every minimum and saddle on its way, and in r²SCAN has a barrier back of at least 0.15 eV. Its barrier is r²SCAN's highest saddle over the start, with no zero-point energy or correction for images. Where it has several, those within 0.1 eV of that one were tested too, and some lower ones, as where its prefactor is large. Its rate adds the waiting time over any of them that lengthens the wait by a quarter or more in some method. An untested one may still be the slowest. A rate is along that one way, and counts no time in any minimum but the start. A hop's end may fall further. A single hop may be undone, so these aren't the activation energies of diffusion. Climbing-image nudged elastic bands (NEBs) ran towards the likeliest neighbouring minima. A saddle was sought at each hump, and any that converged was relaxed down both sides, until saddles, or NEBs with no hump, joined the two ends, or a few rounds had run. The lowest hops found are given, with each sort of end in turn. Rates are from harmonic transition-state theory with quantum modes and no thermal expansion, times Skodje and Truhlar's tunnelling factor for a parabolic barrier. A prefactor is one saddle's rate divided by exp(−barrier/kT), so it includes the zero-point energy, which the barrier leaves out. Every method's rate has r²SCAN's prefactor, in which any other mode within 15 cm⁻¹ of zero counts as 15. The modes are the whole cell's, at the lower cutoff. Structures and charges are r²SCAN's. In, Ga and Zn count as bonded to O within 2.65, 2.35 and 2.5 Å, and to H within 2.45, 2.2 and 2.25. A bond to O is broken or made if it passes that by 0.15 Å on both sides. Coordinates are in Å from the O, the vacant site, the H or the middle of two H.", "film's_making": "The film is modelled by 7 cubic, periodic and stoichiometric cells of 162 atoms, with no surface and no hydrogen of their own. A learned potential cooled each from a melt, at 10 K/ps from 1,900 to 700 K, at no pressure. 3 more of this film's cells were dropped for beginning to crystallise. r²SCAN relaxed the cells to zero pressure, though a cube keeps a shear stress of about 1 GPa, and aged them: it put a vacancy (neutral, and +2) or a proton at each O, or a hydride beside each metal atom, relaxed, undid that and relaxed again, and kept any form that was over 0.04 eV lower with no O–O or metal–metal bond. A wider search can still find lower ones. A sputtered or ALD film isn't made so, and its structure may differ.", "known_errors": "At 34 sites r²SCAN's search was repeated with twice the effort and another seed. Of their 50 lowest barriers, 37 stayed within 0.05 eV. The rest moved by a median of 24%, and three several-fold, mostly as the defect began in another form. At the full cutoff and with opposite finite differences, 12 hops' r²SCAN prefactors moved by 0.08 of a decade (root mean square; 20%), but the harmonic approximation itself wasn't tested. Converged again in cells eight times as large, in r²SCAN at the lower cutoff, 61 barriers moved by 0.10 eV (root mean square; 12% of their mean), and most where the defect rearranges the film widely. Nine more had saddles whose filled level lay over r²SCAN's conduction edge or within 0.3 eV of it, and at least four of those ionised. Even with their electrons kept at the defect, the nine fell by 25% on average (17% in HSE06 at those structures), and two by over 75%. At the same structures, 31 r²SCAN barriers differed in VASP by 0.05 eV (root mean square; 6%). Against the RPA at the same structures, 36 barriers of defects with H were on average 12% lower in r²SCAN, and 7 to 8% in HSE06 and DD-PBE0, while HISS's scattered by 12%. For 24 of bare vacancies, the root mean square difference was 5% in HSE06 and DD-PBE0, 10% in r²SCAN and 14% in HISS. ", "lab_check": "We found no measurement of single hops in a film, or of H⁻'s, so only H⁺'s long-range diffusion was tested. For H⁺ in crystalline In₂O₃, HSE06's diffusivity at 450 °C was 6 times the measured one, within our bar of 30 times, but its activation energy was 44% (0.21 eV) too high, which misses our bar of 25%. In amorphous InGaZnO₄, HSE06's diffusivity (a geometric mean of eight cells) was off from four measured ones by a factor of 12 (from the logarithms' root mean square), within the bar of 30, being about 12 times too low at 100 °C and 19 times too high at 400. Its activation energy was 54% (0.44 eV) over the slope through those four, which misses the bar of 25%, and the other methods' were 46 to 68% over. The search was widened after the first comparison, in which HSE06 had a factor of 14 and 61%. The four are from one study, by way of a later paper's figure, of films rich in H whose ratio we took to be 1:1:1, and don't lie on one line: deuterium's slope up to 200 °C is 0.89 eV, and H's from 300 °C is 1.29. In crystalline ZnO, where we set no bar as measured slopes disagree, HSE06's diffusivity at 300 °C was about 85 times two measured ones, which traps may lower. Models of films' anneals and transistors' drift that were built on like calculations have missed their tests against measurements.", "cell": {"atoms": "In24 Ga12 Zn36 O90", "side_Å": 12.63, "film's_density_g/cm³": 6.06}, "site": "cell 4, site 155, an O that was chosen at random, apart from its cell's others", "charges": [{"charge": "+1", "start": {"hydrogen_is": "a hydroxyl", "hydrogen": [{"nearest_O_Å": 1.005, "next_O_Å": 1.64, "between_those_O_Å": 2.63, "nearest_O's_metals": "In at 2.20 Å (5 O), Zn at 2.26 Å (5 O), In at 2.40 Å (6 O)", "Bader_charge_e": 0.61}]}, "search": "38 relaxations at neighbouring places, 50 NEBs and 46 saddles", "hops": [{"hop": "the proton moves to another O", "saddles_on_the_way": 3, "at_the_highest": "a rearrangement on the way", "H_moves_Å": [2.15], "film's_change": {"furthest_move": "In by 0.75 Å", "move_over_0.5_Å": "1 In, 2 O and 1 Zn", "bonds_broken": "3 In–O and 1 Zn–O", "bonds_made": "1 In–O and 1 Zn–O"}, "saddle": {"its_unstable_mode_moves_most": "O", "hydrogen": [{"nearest_O_Å": 1.005, "next_O_Å": 1.66, "between_those_O_Å": 2.64, "nearest_O's_metals": "Ga at 2.07 Å (5 O), In at 2.22 Å (5 O), In at 2.31 Å (5 O)", "Bader_charge_e": 0.62}], "moving_O's_metals": "Zn at 2.00 Å (4 O), In at 2.11 Å (5 O), Zn at 2.24 Å (5 O), In at 2.47 Å (6 O)", "atoms_within_3.5_Å_of_the_moving_O_xyz": "O 0.00 0.00 0.00; Zn -1.65 1.12 -0.08; In 0.30 -0.72 -1.96; Zn 1.93 0.42 1.06; In -0.08 -2.05 1.38; O 2.54 0.70 -0.79; In 1.27 2.23 -1.11; O 1.98 -1.49 1.42; O -0.75 -0.60 2.93; O -1.70 -1.17 -2.29; O 1.34 2.61 1.12; O 0.62 1.19 -2.89; O -1.87 -2.57 0.43; O -3.01 0.24 1.13; O -2.04 1.91 -1.84; O -1.72 2.56 1.29; O 1.21 -2.63 -1.94", "imaginary_wavenumber_cm⁻¹": 64}, "end": {"hydrogen_is": "a hydroxyl", "hydrogen": [{"nearest_O_Å": 0.997, "next_O_Å": 1.71, "between_those_O_Å": 2.69, "nearest_O's_metals": "Ga at 1.95 Å (4 O), In at 2.27 Å (6 O), In at 2.31 Å (5 O)", "Bader_charge_e": 0.62}]}, "end_over_the_start_eV": {"r²SCAN": 0.26, "HSE06": 0.17, "DD-PBE0": 0.15, "HISS": -0.03, "HSE06, relaxed": 0.18}, "barrier_eV": {"r²SCAN": 0.45, "HSE06": 0.46, "DD-PBE0": 0.46, "HISS": 0.46, "HSE06, relaxed": 0.46}, "barrier's_range_across_methods": {"eV": 0.02, "percent_of_their_mean": 3}, "zero-point_change_eV": -0.01, "rates": {"100 °C": {"prefactor_THz": 3.8, "log10_of_the_rate_per_second": {"r²SCAN": 6.5, "HSE06": 6.4, "DD-PBE0": 6.3, "HISS": 6.3, "HSE06, relaxed": 6.3}, "range_in_decades": 0.2, "H's_rate_over_D's": 1.0}, "250 °C": {"prefactor_THz": 3.8, "log10_of_the_rate_per_second": {"r²SCAN": 8.3, "HSE06": 8.1, "DD-PBE0": 8.1, "HISS": 8.1, "HSE06, relaxed": 8.1}, "range_in_decades": 0.2, "H's_rate_over_D's": 1.0}, "400 °C": {"prefactor_THz": 3.8, "log10_of_the_rate_per_second": {"r²SCAN": 9.2, "HSE06": 9.1, "DD-PBE0": 9.1, "HISS": 9.1, "HSE06, relaxed": 9.1}, "range_in_decades": 0.1, "H's_rate_over_D's": 1.0}}}, {"hop": "the proton moves to another O", "saddles_on_the_way": 2, "at_the_highest": "H turns on its O", "H_moves_Å": [3.02], "film's_change": {"furthest_move": "Zn by 0.43 Å", "bonds_broken": "1 Zn–O", "bonds_made": "1 Zn–O"}, "saddle": {"its_unstable_mode_moves_most": "H", "hydrogen": [{"nearest_O_Å": 0.963, "next_O_Å": 2.36, "between_those_O_Å": 3.04, "nearest_O's_metals": "Ga at 1.96 Å (5 O), In at 2.14 Å (6 O)", "Bader_charge_e": 0.54}], "atoms_within_3.5_Å_of_the_moving_H_xyz": "H 0.00 0.00 0.00; O 0.57 -0.21 0.75; Ga 2.07 -1.09 -0.16; O -0.37 2.12 -0.97; Zn -1.46 0.48 -1.80; O -2.55 0.40 -0.18; In -1.60 1.81 0.98; O 2.33 0.49 -1.14; In -0.44 -0.91 2.50; O -1.14 -1.41 -2.05; O -1.47 -2.22 0.83; Ga -0.65 -2.70 -0.79; O 1.18 -2.62 -0.73; Zn 1.34 2.07 -1.83; O -1.80 0.63 2.67; O 1.96 2.49 1.26; Zn -3.17 -1.35 0.30", "imaginary_wavenumber_cm⁻¹": 307}, "end": {"hydrogen_is": "a hydroxyl", "hydrogen": [{"nearest_O_Å": 1.002, "next_O_Å": 1.61, "between_those_O_Å": 2.58, "nearest_O's_metals": "Ga at 2.03 Å (5 O), In at 2.23 Å (5 O), In at 2.27 Å (5 O)", "Bader_charge_e": 0.6}]}, "end_over_the_start_eV": {"r²SCAN": 0.62, "HSE06": 0.63, "DD-PBE0": 0.64, "HISS": 0.68, "HSE06, relaxed": 0.64}, "barrier_eV": {"r²SCAN": 0.8, "HSE06": 0.86, "DD-PBE0": 0.87, "HISS": 0.94, "HSE06, relaxed": 0.87}, "barrier's_range_across_methods": {"eV": 0.14, "percent_of_their_mean": 17}, "zero-point_change_eV": -0.04, "rates": {"100 °C": {"prefactor_THz": 40.0, "log10_of_the_rate_per_second": {"r²SCAN": 2.8, "HSE06": 1.9, "DD-PBE0": 1.9, "HISS": 0.9, "HSE06, relaxed": 1.9}, "range_in_decades": 2.0, "H's_rate_over_D's": 1.3}, "250 °C": {"prefactor_THz": 39.0, "log10_of_the_rate_per_second": {"r²SCAN": 5.9, "HSE06": 5.3, "DD-PBE0": 5.2, "HISS": 4.5, "HSE06, relaxed": 5.2}, "range_in_decades": 1.4, "H's_rate_over_D's": 1.2}, "400 °C": {"prefactor_THz": 41.0, "log10_of_the_rate_per_second": {"r²SCAN": 7.6, "HSE06": 7.1, "DD-PBE0": 7.1, "HISS": 6.6, "HSE06, relaxed": 7.1}, "range_in_decades": 1.1, "H's_rate_over_D's": 1.2}}}, {"hop": "the proton moves to another O", "saddles_on_the_way": 2, "H_moves_Å": [2.95], "film's_change": {"furthest_move": "Zn by 0.51 Å", "move_over_0.5_Å": "1 Zn", "bonds_made": "1 In–O and 1 Zn–O"}, "saddle": {"its_unstable_mode_moves_most": "H", "hydrogen": [{"nearest_O_Å": 1.179, "next_O_Å": 1.25, "between_those_O_Å": 2.36, "nearest_O's_metals": "Zn at 1.96 Å (4 O), In at 2.14 Å (6 O), In at 2.16 Å (6 O)", "Bader_charge_e": 0.59}], "atoms_within_3.5_Å_of_the_moving_H_xyz": "H 0.00 0.00 0.00; O -1.16 0.21 -0.01; O 1.01 -0.68 -0.28; Zn 0.64 0.52 -1.98; In -1.01 -1.80 -0.79; In 1.35 -1.04 1.79; Zn -1.83 0.27 1.83; O 1.68 1.24 1.82; O -0.42 -0.80 2.82; O -0.50 -1.01 -2.83; In -2.32 1.70 -1.02; O 1.82 1.97 -1.47; Zn 2.73 1.51 0.17; O -0.72 1.97 -2.48; O -1.84 -2.67 0.96; In 0.22 3.00 1.78", "imaginary_wavenumber_cm⁻¹": 829}, "end": {"hydrogen_is": "a hydroxyl", "hydrogen": [{"nearest_O_Å": 0.972, "next_O_Å": 2.13, "between_those_O_Å": 2.68, "nearest_O's_metals": "Zn at 2.04 Å (5 O), In at 2.20 Å (6 O), In at 2.21 Å (6 O)", "Bader_charge_e": 0.57}]}, "end_over_the_start_eV": {"r²SCAN": 1.04, "HSE06": 1.1, "DD-PBE0": 1.11, "HISS": 1.17, "HSE06, relaxed": 1.09}, "barrier_eV": {"r²SCAN": 1.24, "HSE06": 1.23, "DD-PBE0": 1.24, "HISS": 1.26, "HSE06, relaxed": 1.23}, "barrier's_range_across_methods": {"eV": 0.03, "percent_of_their_mean": 3}, "zero-point_change_eV": -0.1, "rates": {"100 °C": {"prefactor_THz": 150.0, "log10_of_the_rate_per_second": {"r²SCAN": -2.5, "HSE06": -2.5, "DD-PBE0": -2.6, "HISS": -2.9, "HSE06, relaxed": -2.4}, "range_in_decades": 0.4, "H's_rate_over_D's": 3.8}, "250 °C": {"prefactor_THz": 57.0, "log10_of_the_rate_per_second": {"r²SCAN": 1.8, "HSE06": 1.9, "DD-PBE0": 1.8, "HISS": 1.6, "HSE06, relaxed": 1.9}, "range_in_decades": 0.3, "H's_rate_over_D's": 2.6}, "400 °C": {"prefactor_THz": 35.0, "log10_of_the_rate_per_second": {"r²SCAN": 4.3, "HSE06": 4.3, "DD-PBE0": 4.3, "HISS": 4.1, "HSE06, relaxed": 4.3}, "range_in_decades": 0.2, "H's_rate_over_D's": 2.1}}}], "notes": ["It also shifts to and from a neighbouring place, over less than 0.2 eV and with too low a barrier back to count as a hop."]}, {"charge": "−1", "start": {"hydrogen_is": "H on metal", "hydrogen": [{"nearest_O_Å": 2.656, "its_metals": "Zn at 1.69 Å (3 O), Zn at 1.86 Å (4 O)", "Bader_charge_e": -0.44}]}, "search": "61 relaxations at neighbouring places, 29 NEBs and 39 saddles", "ionising": "It can give electrons to the conduction band, as it becomes a hydroxyl. In r²SCAN the lowest such way found has its top 1.29 eV over the start. That is only an upper bound, and has no rate, since the band lies well over its true edge at this k-point.", "hops": [{"hop": "H moves among the metals", "saddles_on_the_way": 2, "H_moves_Å": [2.09], "film's_change": {"furthest_move": "Zn by 1.59 Å", "move_over_0.5_Å": "1 Zn and 2 O", "bonds_broken": "1 Ga–O and 2 Zn–O", "bonds_made": "3 Zn–O"}, "saddle": {"its_unstable_mode_moves_most": "H", "hydrogen": [{"nearest_O_Å": 2.418, "its_metals": "Zn at 1.71 Å (4 O), Zn at 2.22 Å (5 O)", "Bader_charge_e": -0.44}], "atoms_within_3.5_Å_of_the_moving_H_xyz": "H 0.00 0.00 0.00; Zn 0.70 -1.54 0.20; Zn 0.03 -0.08 2.22; Zn -2.21 -0.66 0.09; O -1.03 -1.90 1.08; O -1.20 1.48 1.50; O 2.63 -0.67 0.46; O 1.09 -1.98 -1.61; O 2.12 1.48 -1.11; Ga 2.54 1.20 0.70; Zn 0.53 2.63 -1.24; O 1.45 1.34 2.20; O -3.05 0.84 -0.84; In 2.63 -0.53 -1.89; O -1.27 2.72 -1.79", "imaginary_wavenumber_cm⁻¹": 251}, "end": {"hydrogen_is": "H on metal", "hydrogen": [{"nearest_O_Å": 2.428, "its_metals": "Zn at 1.63 Å (4 O), Zn at 1.70 Å (4 O)", "Bader_charge_e": -0.41}]}, "end_over_the_start_eV": {"r²SCAN": 0.57, "HSE06": 0.52, "DD-PBE0": 0.51, "HISS": 0.43, "HSE06, relaxed": 0.51}, "barrier_eV": {"r²SCAN": 0.73, "HSE06": 0.69, "DD-PBE0": 0.69, "HISS": 0.68, "HSE06, relaxed": 0.68}, "barrier's_range_across_methods": {"eV": 0.05, "percent_of_their_mean": 7}, "zero-point_change_eV": -0.01, "rates": {"100 °C": {"prefactor_THz": 9.1, "log10_of_the_rate_per_second": {"r²SCAN": 3.1, "HSE06": 3.6, "DD-PBE0": 3.7, "HISS": 3.8, "HSE06, relaxed": 3.7}, "range_in_decades": 0.7, "H's_rate_over_D's": 1.3}, "250 °C": {"prefactor_THz": 9.0, "log10_of_the_rate_per_second": {"r²SCAN": 5.9, "HSE06": 6.3, "DD-PBE0": 6.3, "HISS": 6.4, "HSE06, relaxed": 6.4}, "range_in_decades": 0.5, "H's_rate_over_D's": 1.3}, "400 °C": {"prefactor_THz": 9.0, "log10_of_the_rate_per_second": {"r²SCAN": 7.5, "HSE06": 7.8, "DD-PBE0": 7.8, "HISS": 7.9, "HSE06, relaxed": 7.8}, "range_in_decades": 0.4, "H's_rate_over_D's": 1.2}}}, {"hop": "H moves among the metals", "saddles_on_the_way": 2, "at_the_highest": "a rearrangement on the way", "H_moves_Å": [2.35], "film's_change": {"furthest_move": "Zn by 1.75 Å", "move_over_0.5_Å": "3 Zn, 3 O and 2 In", "bonds_broken": "5 In–O, 1 Ga–O and 5 Zn–O", "bonds_made": "3 In–O and 6 Zn–O"}, "saddle": {"its_unstable_mode_moves_most": "O", "hydrogen": [{"nearest_O_Å": 2.432, "its_metals": "Zn at 1.58 Å (3 O), In at 1.86 Å (5 O)", "Bader_charge_e": -0.4}], "moving_O's_metals": "Zn at 1.89 Å (4 O), Zn at 1.90 Å (4 O), Zn at 1.99 Å (5 O), In at 2.61 Å (7 O)", "atoms_within_3.5_Å_of_the_moving_O_xyz": "O 0.00 0.00 0.00; Zn -0.78 1.64 0.55; Zn -0.99 -1.54 0.52; Zn 1.74 0.21 -0.94; H 0.40 -0.77 2.27; In -1.48 0.31 -2.12; Zn 1.72 0.03 1.97; O 0.55 0.96 -2.43; O -2.52 -0.95 -0.62; O 2.44 1.31 0.67; O 2.19 -1.94 -0.67; O -2.35 1.86 -0.73; O -2.04 1.26 2.10; O -0.37 -1.56 -2.84; O 0.17 3.23 0.64; Zn 0.73 -2.88 -1.49; O -0.88 -3.24 -0.42; O -1.76 -1.89 2.27; In -0.93 -0.04 3.35", "imaginary_wavenumber_cm⁻¹": 100}, "end": {"hydrogen_is": "H on metal", "hydrogen": [{"nearest_O_Å": 2.32, "its_metals": "Zn at 1.59 Å (3 O), In at 1.84 Å (5 O)", "Bader_charge_e": -0.43}]}, "end_over_the_start_eV": {"r²SCAN": 0.8, "HSE06": 0.6, "DD-PBE0": 0.59, "HISS": 0.4, "HSE06, relaxed": 0.6}, "barrier_eV": {"r²SCAN": 1.02, "HSE06": 0.97, "DD-PBE0": 0.97, "HISS": 1.01, "HSE06, relaxed": 0.97}, "barrier's_range_across_methods": {"eV": 0.05, "percent_of_their_mean": 5}, "zero-point_change_eV": 0.01, "other_saddles_that_slow_it": [{"over_r²SCAN's_highest_eV": {"r²SCAN": -0.06, "HSE06": 0.0, "DD-PBE0": 0.01, "HISS": 0.05}, "imaginary_wavenumber_cm⁻¹": 118, "zero-point_change_eV": -0.01, "prefactor_THz": {"100 °C": 8.7, "250 °C": 8.8, "400 °C": 8.9}}], "rates": {"100 °C": {"prefactor_THz": 36.0, "log10_of_the_rate_per_second": {"r²SCAN": -0.4, "HSE06": -0.3, "DD-PBE0": -0.4, "HISS": -1.4, "HSE06, relaxed": -0.3}, "range_in_decades": 1.2, "H's_rate_over_D's": 0.9}, "250 °C": {"prefactor_THz": 48.0, "log10_of_the_rate_per_second": {"r²SCAN": 3.5, "HSE06": 3.5, "DD-PBE0": 3.4, "HISS": 2.7, "HSE06, relaxed": 3.5}, "range_in_decades": 0.8, "H's_rate_over_D's": 0.9}, "400 °C": {"prefactor_THz": 55.0, "log10_of_the_rate_per_second": {"r²SCAN": 5.6, "HSE06": 5.6, "DD-PBE0": 5.6, "HISS": 5.0, "HSE06, relaxed": 5.6}, "range_in_decades": 0.7, "H's_rate_over_D's": 1.0}}, "notes": ["Its rates, and H's over D's (in r²SCAN), count the other saddle given too, while the barrier and the prefactor beside them are those of r²SCAN's highest alone. A height over it is from single points at both saddles, as the search left them, with spin tested only at a narrow gap. Relaxed HSE06 takes HSE06's."]}]}], "note_on_the_runs": "A run of rough relaxations has up to four, with the time of all and the steps of the longest.", "run_times": ["rough r²SCAN relaxations of a search, in our DFT code, 29 runs (163 atoms): 97 to 3,798 s each on 4 vCPUs (AMD EPYC, Intel Xeon).", "rough r²SCAN bands, with their saddles and descents, in our DFT code, 27 runs (163 atoms): 139 to 1,949 s each on 8 vCPUs (AMD EPYC, Intel Xeon).", "rough r²SCAN bands, with their saddles and descents, in our DFT code, 52 runs (163 atoms): 180 to 4,949 s each on 4 vCPUs (AMD EPYC, Intel Xeon).", "r²SCAN saddle search and single point, in our DFT code, 6 runs (163 atoms): 195 to 1,540 s each on 8 vCPUs (AMD EPYC, Intel Xeon).", "single points in HSE06, DD-PBE0, HISS, with the search for lower states, in our DFT code, 10 runs (163 atoms): 40 to 63 s each on one H100.", "HSE06 saddle search and single point, in our DFT code, 5 runs (163 atoms): 28 to 36 s each on one H100.", "r²SCAN relaxation and single point, in our DFT code, 5 runs (163 atoms): 199 to 458 s each on 8 vCPUs (Intel Xeon).", "HSE06 relaxation and single point, in our DFT code, 5 runs (163 atoms): 22 to 36 s each on one H100.", "the whole cell's rough r²SCAN force constants, by finite differences, in our DFT code, 9 runs (163 atoms): 176 to 231 s each on one H100.", "single points in r²SCAN, HSE06, DD-PBE0, HISS, with the search for lower states, in our DFT code, 4 runs (163 atoms): 39 to 52 s each on one H100."]}